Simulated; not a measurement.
{"formula": "CdZnTe2", "space_group": "R3m", "property": "point defect", "of": {"defect": "Li on Zn's site"}, "method": {"name": "r²SCAN+rVV10 supercell at one k-point, searched from several starting structures in PBEsol, corrected for its size, and set against HSE06's band edges", "program": "VASP 6.6.1, with our DFT code for the band edges and the permittivity, and pydefect 0.10.1 for the correction", "known_error": "Twenty-four acceptors' levels were 0.26 eV from measured ones on average, and mostly too deep; formation energies were 0.5 eV off for Schottky and Frenkel pairs, nearly all in halides, and a like calculation of neutral oxygen vacancies was 0.8 eV off."}, "notes": ["Charges from +1 to −1 were calculated, in a supercell of 48 atoms whose images lie 11.8 Å apart. There, at one mean-value k-point, away from Γ, VASP relaxed eight defect structures with PBEsol, and then, with r²SCAN+rVV10, the best at each charge that the defect held. A relaxation stops, often at its first step in the second functional, once it is predicted to gain under 4 meV more in the first or 8 meV in the second, and that gain is counted. One that runs out of steps may have up to 50 meV left. The size correction (after Kumagai and Oba) uses a static permittivity of 10.5 to 10.7 by axis.", "Only the nearest neighbours are listed, so longer bonds may be left out.", "The remaining notes are on the crystal's structure and ground state.", "The gap in r²SCAN+rVV10 is typically 20 to 30% too narrow, by our tests.", "With spin–orbit coupling a gap in r²SCAN+rVV10 is usually too narrow, so it needn't be nearer the real one than the gap without."], "structure": {"cell": {"a": 4.446, "c": 21.933}, "sites": [["Cd", "3a", 0, 0, 0], ["Zn", "3a", 0, 0, 0.4977], ["Te", "3a", 0, 0, 0.128], ["Te", "3a", 0, 0, 0.6176]], "relaxed_in": "r²SCAN+rVV10", "starting_structure": "a calculated one from the Alexandria database"}, "values": {"host_band_gap_eV": 1.69, "stable_charges": [0, -1], "transition_levels": [{"charges": "0/-1", "above_valence_band_eV": 0.06, "below_conduction_band_eV": 1.62, "kind": "shallow acceptor"}], "formation_energy_with_fermi_level_at_valence_band_top_eV": {"0": 0.69, "-1": 0.75}, "formation_energy_with_fermi_level_in_mid_gap_eV": -0.09, "growth_for_these_energies": {"favours_the_defect": "most", "chemical_potentials_from_elements_at_0_K_eV": {"Li": -1.77, "Zn": -1.07}, "in_equilibrium_with": ["the phases into which the crystal would decompose, in its place", "elemental Te", "solid ZnTe from the Materials Project", "solid Li₂Te from the Materials Project"]}}, "ground_state": {"method": "r²SCAN+rVV10", "program": "our DFT code", "energy_above_hull_meV_per_atom": 21, "magnetic_order": "none"}, "notes_on_the_results": {"notes": ["Aligned by the mean electrostatic potential, HSE06's valence-band top lies 0.23 eV below r²SCAN+rVV10's, and its conduction-band bottom 0.22 eV above r²SCAN+rVV10's, whose gap is 1.23 eV with the supercell's settings. These values leave out spin–orbit coupling, which narrows the ground state's gap by 0.27 eV. Unless it is said below, a deep level stays put while those edges move, so its depth changes by that edge's shift.", "The level (0/−1) is shallow: no deeper state of its hole was found by a search that began in PBEsol, and a hydrogen-like model with a calculated band mass of 0.53 free-electron masses binds it by roughly 0.064 eV.", "At a charge of −1, it has 4 Te at 2.67 to 2.75 Å, where Zn had 4 Te at 2.63 to 2.69 Å.", "These energies put the crystal 21 meV per atom above its competing phases of other formulas, which is within the functional's error, so it is taken as level with them, which narrows the chemical potentials' range or fixes them.", "With the Fermi level less than 0.93 eV below the conduction-band bottom its energy is below zero, so it would form until it had pushed the Fermi level back.", "The remaining notes are on the crystal's structure and ground state.", "Another structure of this formula, one from the Materials Project in space group I-42d, lies 18 meV per atom below the crystal."]}, "run_times": {"this_property": ["Our DFT code, r²SCAN single point, 2 runs (4 atoms): 6 s (108 k-points) and 7 s (338 k-points) on 4 vCPUs (AMD EPYC).", "Our DFT code, r²SCAN single point with band energies, 3 runs (4 atoms): from 4 s (108 k-points, bands at 3 k-points) to 15 s (196 k-points, bands at 4 k-points) on 4 vCPUs (AMD EPYC), summing to 27 s.", "Our DFT code, HSE06 single point (4 atoms, 108 k-points): 17 s on 16 vCPUs (AMD EPYC).", "Our DFT code, r²SCAN DFPT Γ-point phonons, permittivity and Born charges with their ground state (4 atoms, 196 k-points, 784-point k-mesh for the density and further k-points of its own for the field's response): 33 s on 16 vCPUs (AMD EPYC).", "pydefect, finite-size charge corrections, 7 runs: 3 to 4 s each on 4 vCPUs (AMD EPYC), summing to 22 s.", "Its runs, timed or not, include those on the perfect crystal, and any on an element, but not those behind its hull of competing phases."]}}